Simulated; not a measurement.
{"formula": "EuNi5", "space_group": "P6/mmm", "property": "orbital make-up of the electronic states", "method": {"name": "r²SCAN, with Löwdin's projections of the states", "program": "our DFT code", "known_error": "In our tests on 61 crystals, our DFT code and VASP agreed within 0.05 eV on a centre and 1 point on a share nine times in ten, but another choice of orbitals often changes a share by 10 to 60% of itself, and typically moves a centre by 0.1 eV, or by 0.3 for an early metal's d and 0.7 for a metal's p."}, "notes": ["Our DFT code projects the states on free atoms' orbitals, made orthogonal by Löwdin's method, and our own script averages over energy, so counts and shares are approximate.", "A shell's centre is the mean energy of the middle 80% of its filled states, over all its element's atoms, and its marks are the means around their 10% and 90% points. Its count includes its share of the bonds, so a formally empty shell has one too.", "Energies are from the Fermi level, and states are counted down to −12 eV, or −17 for Eu 5d. A shell may have gaps between its marks, so its centre is a mean and needn't be a level. Weight in a distant band can pull a mark far out, and the centre too.", "Densities of states are of both spins, and are converged to about 5%, except beside narrow peaks and in dips. Those at the Fermi level are averaged over about 0.1 eV, so beside a steep edge they take in its tail.", "The rest of the states lies in shells that aren't named, such as most elements' outer s, or in no orbital, as between the atoms. Most metals' empty p shells aren't projected on, so their neighbours' counts and shares take in part of that weight.", "The d shell of Eu is wide enough to take in part of the neighbours' states, so its weight in the filled states and at the Fermi level can be too high.", "These states are calculated without spin–orbit coupling, which would split Eu 4f.", "The remaining notes are on the crystal's structure and ground state.", "r²SCAN puts Eu's filled 4f levels too high, which narrows the gap of a compound of divalent Eu or closes it, and its volume can be 5% too small. It also binds trivalent Eu too weakly, by about 0.6 eV for each Eu atom beyond its usual error, in our test against measurement.", "r²SCAN can give a metal moments that are too large, or that the real one lacks, and can choose the wrong order."], "values": {"filled_shells": {"Eu 5d": {"electrons_per_atom": 2.3, "centre_eV": -2.96, "lower_mark_eV": -5.3, "upper_mark_eV": -0.9}, "Eu 4f": {"electrons_per_atom": 6.7, "centre_eV": -0.48, "lower_mark_eV": -1.0, "upper_mark_eV": -0.2}, "Ni 3d": {"electrons_per_atom": 8.8, "centre_eV": -1.97, "lower_mark_eV": -3.5, "upper_mark_eV": -0.6}}, "states_at_the_fermi_level_per_eV_per_atom": 1.47, "mean_states_per_eV_per_atom_in_ranges_from_the_fermi_level": {"−1.5 to 0 eV": 2.74, "−0.3 to 0 eV": 1.83, "0 to 0.3 eV": 0.89, "0 to 1.5 eV": 0.59}, "shares_at_the_fermi_level_percent": {"Ni 3d": 56, "Eu 4f": 35, "Eu 5d": 2, "the rest": 7}, "states_at_the_fermi_level_per_eV_per_atom_of_its_element": {"Eu 5d": 0.22, "Eu 4f": 3.08, "Ni 3d": 0.99}}, "structure": {"cell": {"a": 4.928, "c": 3.899}, "sites": [["Eu", "1a", 0, 0, 0], ["Ni", "2c", "1/3", "2/3", 0], ["Ni", "3g", 0.5, 0, 0.5]], "relaxed_in": "r²SCAN", "starting_structure": "a measured one from the Crystallography Open Database"}, "ground_state": {"method": "r²SCAN", "program": "our DFT code", "energy_above_hull_meV_per_atom": 0, "magnetic_order": "ferrimagnetic"}, "notes_on_the_results": {"notes": ["Within 1.5 eV of the Fermi level the density of states, per eV and atom and averaged over about 0.1 eV, is highest (3.37) at −0.75 eV. Within 1.5 eV of the Fermi level it is lowest (0.32) at +0.95 eV."]}, "run_times": {"this_property": ["Our DFT code, r²SCAN single point with density of states (6 atoms, 576 k-points, 3,825-point k-mesh for the density of states, spin-polarised): 21 s on 16 vCPUs (AMD EPYC)."]}}